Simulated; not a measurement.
{"formula": "In2SnMoO8", "space_group": "Cmmm", "property": "relaxed structure and formation energy", "method": {"name": "r²SCAN", "program": "dft", "known_error": "On oxides and halides in our tests, it missed measured formation enthalpies by 0.07 eV per atom and volumes by 1% on average. Its competing phases and elements may have used any of our builds. Put on one zero, their energies agreed within 0.13 meV per atom in nine of ten, but about one magnetic run in fifty ended in another state."}, "notes": ["A learned potential took the relaxation's first steps, and DFT finished it. No distortion of lower symmetry was looked for, except any that an order of spins or orbitals brings, so the crystal may be unstable against one.", "The values with spin–orbit coupling rest on a further run, with no atom moved. All the others leave it out.", "The hull is built from a list of measured and predicted phases of these elements, in the same method. Most of those were relaxed by a learned potential and then loosely by DFT, which in a few left the potential's cell as it was.", "In our tests the cohesive energies of 22 transition metals missed by 0.4 eV per atom on average, and a compound carries its elements' errors in proportion.", "A label such as O1 counts that element's sites, in the structure's order.", "Our list of phases has no other structure of this formula, so none was compared.", "The gap in r²SCAN is typically 20 to 30% too narrow, by our tests."], "values": {"formation_energy_eV_per_atom": -1.862, "energy_above_hull_meV_per_atom": 84, "cohesive_energy_eV_per_atom": 4.9, "band_gap_eV": 1.27, "gap_is_direct": false, "least_direct_gap_eV": 1.63, "density_g_per_cm3": 6.43, "volume_Å3_per_atom": 12.31, "magnetic_order": "none", "formation_energy_with_spin_orbit_eV_per_atom": -1.859, "band_gap_with_spin_orbit_eV": 1.27, "least_direct_gap_with_spin_orbit_eV": 1.63, "dimensions_of_bonding": 3, "is_polar": false, "nearest_neighbours_Å": {"Mo–O": 1.91, "Sn–O": 1.97, "In–O": 2.11}, "neighbours": {"In": "6 O (2 at 2.11, 2 at 2.13 and 2 at 2.20 Å) [InO₆ octahedron, angles 81 to 98°]", "Sn": "6 O (2 at 1.97 and 4 at 2.15 Å) [SnO₆ octahedron, angles 72 to 108°]", "Mo": "6 O (2 at 1.91 and 4 at 1.93 Å) [MoO₆ octahedron, angles 82 to 98°]", "O1": "1 Sn at 1.97 Å and 2 In at 2.11 Å", "O2": "1 Mo at 1.91 Å and 2 In at 2.13 Å", "O3": "1 Mo at 1.93 Å, 1 Sn at 2.15 Å and 1 In at 2.20 Å"}, "shortest_distances_of_other_pairs_Å": {"In–In": 3.17, "Sn–Mo": 3.19, "In–Mo": 3.69, "In–Sn": 3.7}, "lowest_mixture_of_other_formulas": [{"formula": "In2Mo3O12", "space_group": "P2_1/c", "share_of_atoms": 0.472, "formation_energy_eV_per_atom": -2.044, "structure_is_from": "the Materials Project"}, {"formula": "In2O3", "space_group": "Ia-3", "share_of_atoms": 0.278, "formation_energy_eV_per_atom": -1.851, "structure_is_from": "the Materials Project"}, {"formula": "SnO2", "space_group": "P4_2/mnm", "share_of_atoms": 0.25, "formation_energy_eV_per_atom": -1.869, "structure_is_from": "the Materials Project"}], "energy_above_that_mixture_meV_per_atom": 84}, "structure": {"cell": {"a": 6.675, "b": 6.934, "c": 6.384}, "sites": [["In", "4k", 0, 0, 0.2518], ["Sn", "2b", 0.5, 0, 0], ["Mo", "2c", 0.5, 0, 0.5], ["O", "4g", 0.2047, 0, 0], ["O", "4h", 0.2141, 0, 0.5], ["O", "8n", 0, 0.317, 0.2717]], "relaxed_in": "r²SCAN", "before_relaxation": {"source": "a calculated one from the Alexandria database", "space_group": "Cmmm", "cell": {"a": 6.761, "b": 7.055, "c": 6.477}, "sites": [["In", "4k", 0, 0, 0.2515], ["Sn", "2b", 0.5, 0, 0], ["Mo", "2c", 0.5, 0, 0.5], ["O", "4g", 0.2038, 0, 0], ["O", "4h", 0.2123, 0, 0.5], ["O", "8n", 0, 0.3175, 0.2712]]}}, "notes_on_the_results": {"notes": ["Through its 6 O, In shares edges with 2 In, and corners with 4 Sn and 4 Mo. Through its 6 O, Sn shares edges with 2 Mo, and corners with 8 In. Through its 6 O, Mo shares edges with 2 Sn, and corners with 8 In.", "The formation energy is relative to tetragonal In, grey Sn, bcc Mo and O₂ molecules.", "No moments survive from a start with parallel spins.", "The band gap is indirect, from Γ to the zone-boundary point k = (0, 1, 0). The least direct gap lies at Γ. Here k is in the reciprocal axes of the conventional cell."]}, "run_times": {"relaxation_and_ground_state": ["The learned potential PET-MAD, first guess at the structure, which DFT may not use (12 atoms): 16 s on 4 vCPUs (AMD EPYC).", "r²SCAN single point, 3 runs (12 atoms): from 6 s (36 k-points) to 12 s (256 k-points) on 4 vCPUs (AMD EPYC), summing to 29 s.", "r²SCAN relaxation (12 atoms, 72 k-points, 6 steps): 10 s on 4 vCPUs (AMD EPYC).", "r²SCAN single point with band energies, 2 runs (12 atoms, 72 k-points): 7 s (bands at 8 k-points) and 14 s (bands at 91 k-points) on 4 vCPUs (AMD EPYC).", "r²SCAN+SOC single point with band energies (12 atoms, 36 k-points, bands at 11 k-points): 14 s on 4 vCPUs (AMD EPYC).", "Together these used 6.0 vCPU-minutes."]}}